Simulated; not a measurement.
{"formula": "TlThTe2Br", "space_group": "P2_1/m", "property": "band gap", "method": {"name": "HSE06, without phonons or spin–orbit coupling, but for the values that name the coupling", "program": "dft", "known_error": "In our tests on 150 semiconductors to which it gave 1 to 4 eV, HSE06 missed the measured gap by 0.3 eV on average, and was up to about 1 eV too narrow in ionic ones."}, "notes": ["HSE06's band edges were sought on its k-mesh, at points where the ground state's bands lie at or near their edges, and where its own levels pointed to a narrower gap. So a place that symmetry doesn't fix is usually taken from those bands, and is only rough.", "The change that spin–orbit coupling makes to the gap is from HSE06 made self-consistent with it.", "In our tests on five halides of Tl or Pb, HSE06's gap with the coupling was 0.4 to 1.0 eV narrower than the measured one.", "Coordinates of k are in the reciprocal axes of the conventional cell."], "values": {"band_gap_eV": 1.9, "gap_type": "indirect", "valence_top_at": "zone-boundary point k = (0.5, 0, 0)", "conduction_bottom_at": "Γ", "least_direct_gap_eV": 2.07, "least_direct_gap_at": "near k = (0.42, 0, −0.08)", "band_gap_with_spin_orbit_eV": 1.79, "least_direct_gap_with_spin_orbit_eV": 1.96}, "structure": {"cell": {"a": 9.474, "b": 4.501, "c": 9.451, "beta": 105.6}, "sites": [["Tl", "2e", 0.1866, 0.25, 0.2399], ["Th", "2e", 0.6854, 0.25, 0.1725], ["Te", "2e", 0.1055, 0.25, 0.8675], ["Te", "2e", 0.5497, 0.25, 0.8228], ["Br", "2e", 0.786, 0.25, 0.4778]], "relaxed_in": "r²SCAN+rVV10", "starting_structure": "a calculated one from the Alexandria database"}, "ground_state": {"method": "r²SCAN+rVV10", "program": "dft", "energy_above_hull_meV_per_atom": 45, "band_gap_eV": 1.71, "band_gap_with_spin_orbit_eV": 1.62, "magnetic_order": "none"}, "run_times": {"this_property": ["HSE06 single point with band energies, 2 runs (10 atoms): 8 s (12 k-points, bands at 2 k-points) and 14 s (30 k-points, bands at 8 k-points) on 16 vCPUs (AMD EPYC).", "HSE06+SOC single point with band energies (10 atoms, 12 k-points, bands at 2 k-points): 48 s on 16 vCPUs (AMD EPYC).", "Together these used 19 vCPU-minutes."]}}